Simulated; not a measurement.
{"formula": "YCl4", "space_group": "C2/m", "property": "spin–orbit splittings at the band edges", "method": {"name": "r²SCAN with spin–orbit coupling", "program": "dft", "known_error": "In our tests on 11 semiconductors with no atom heavier than tellurium, r²SCAN's split-off energies were typically 5% under the measured ones (in Carrier and Wei, arXiv:cond-mat/0403409), while its gaps are usually too narrow, and its spin splittings have had only one test against measurement (Sakano et al., arXiv:1205.3005)."}, "notes": ["The bands, and so the gap, were made self-consistent with spin–orbit coupling, with no atom moved.", "The crystal has an inversion, which with time reversal keeps every level twofold, so no band's spins are split.", "Coordinates of k are in the reciprocal axes of the conventional cell.", "The remaining notes are on the crystal's structure and ground state.", "The gap of a halide in r²SCAN+rVV10 is typically 25 to 35% too narrow, by our tests."], "values": {"r²SCAN_gap_without_the_coupling_eV": 3.28, "r²SCAN_gap_with_the_coupling_eV": 3.26, "valence_top_at": "zone-boundary point k = (0, 0, 0.5)", "conduction_bottom_at": "near k = (0.54, 0.08, 0.04)", "valence_spin_splitting_meV": 0, "valence_spin_splitting_coefficient_α_eV_Å": 0, "conduction_spin_splitting_meV": 0, "conduction_spin_splitting_coefficient_α_eV_Å": 0}, "structure": {"cell": {"a": 6.966, "b": 11.914, "c": 8.256, "beta": 98.83}, "sites": [["Y", "4g", 0, 0.1686, 0], ["Cl", "4i", 0.0864, 0, 0.8145], ["Cl", "4i", 0.3739, 0, 0.5434], ["Cl", "8j", 0.1551, 0.3137, 0.8171]], "relaxed_in": "r²SCAN+rVV10", "starting_structure": "a calculated one from the Open Quantum Materials Database"}, "ground_state": {"method": "r²SCAN+rVV10", "program": "dft", "energy_above_hull_meV_per_atom": 57, "magnetic_order": "none"}, "notes_on_the_results": {"notes": ["Without the coupling, neither edge is a threefold level that lies clear of the other bands, so no split-off energy is given."]}, "run_times": {"this_property": ["r²SCAN single point, 2 runs (10 atoms): 8 s (30 k-points) and 17 s (128 k-points) on 4 vCPUs (Intel Xeon).", "r²SCAN single point with band energies (10 atoms, 30 k-points, bands at 77 k-points): 6 s on 16 vCPUs (Intel Xeon).", "r²SCAN single point with band energies, 3 runs (10 atoms, 30 k-points): from 11 s (bands at 20 k-points) to 15 s (bands at 44 k-points) on 4 vCPUs (Intel Xeon), summing to 38 s.", "r²SCAN+SOC single point with band energies (10 atoms, 30 k-points, with a search for the band edges over many further k-points): 15 s on 16 vCPUs (Intel Xeon).", "Together these used 9.8 vCPU-minutes."]}}